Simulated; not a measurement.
{"formula": "TlPbI3", "space_group": "Cmcm", "property": "an insulator's quasiparticle gap, as photoemission measures it", "method": {"name": "G₀W₀, starting from the crystal as relaxed in r²SCAN+rVV10", "program": "dft", "settings": {"start": "PBE"}, "as_run": ["G₀W₀ from PBE, by the DFT code, on the structure that r²SCAN+rVV10 relaxed in the DFT code, with the screening's full dependence on frequency and without spin–orbit coupling or phonons."], "by_quantity": ["band gap, least direct gap: G₀W₀ from PBE"], "in_general": "One step of many-body perturbation theory corrects a starting functional's band edges for screened exchange and correlation. Excitons, phonons and spin–orbit coupling, which usually lower absorption edges, are left out. Started from r²SCAN it averaged 0.1 eV above 24 simple solids' measured gaps, and started from HSE06 0.3, scattering by 0.2. From r²SCAN, shallow filled d levels left gaps too narrow, by 1.4 eV in CuCl and 0.5 in ZnO, probably partly because our basis is incomplete. The DFT code calculates the quasiparticle levels. Our own scripts extrapolate them in plane waves and k-points, interpolate the corrections onto the crystal's denser bands, and for heavy atoms may estimate spin–orbit coupling from its effect in r²SCAN.", "caveats": ["One step of GW depends on its start. From PBE it usually leaves gaps too narrow, most with shallow filled d levels, or where it more than doubles PBE's gap."]}, "notes": ["G₀W₀ from PBE, by the DFT code, on the structure that r²SCAN+rVV10 relaxed in the DFT code, with the screening's full dependence on frequency and without spin–orbit coupling or phonons."], "structure": {"cell": {"a": 4.617, "b": 14.915, "c": 11.796}, "sites": [["Tl", "4c", 0, 0.2473, 0.25], ["Pb", "4a", 0, 0, 0], ["I", "4c", 0, 0.919, 0.25], ["I", "8f", 0, 0.356, 0.5583]], "relaxed_in": "r²SCAN+rVV10", "starting_structure": "a measured one from the Crystallography Open Database"}, "values": {"band_gap_by_G₀W₀_from_PBE_in_eV": 3.13, "least_direct_gap_by_G₀W₀_from_PBE_in_eV": 3.13, "excess_of_the_least_direct_gap_over_the_band_gap_by_G₀W₀_from_PBE_in_eV": 0}, "notes_on_the_results": {"notes": ["Band gap by G₀W₀: 3.13 eV, direct, at the zone-boundary point k = (0, 1, 0). Other k-points, in another valley or along a flat band, lie so near an edge in energy that whether the gap is direct is too close to tell. Taken at face value, the valence band is 0.04 eV lower at a point near k = (0.17, 0, 0) than at the zone-boundary point k = (0, 1, 0). Here k is in the reciprocal axes of the conventional cell.", "In PBE, G₀W₀'s two edge states lie 2.07 eV apart. With bare exact exchange in place of PBE's exchange and correlation they would lie 7.9 eV apart, so screening takes back 4.8 eV. The quasiparticles' weights Z are 0.76 at the top and 0.79 at the bottom.", "Convergence: 12 k-points, with the screening and the empty bands cut off at 100 eV, give an unconverged 2.96 eV. Extrapolating the mesh, from 6 and 12 points, changes that by +0.03 eV. Extrapolating the basis, by runs with harder PAW files and cutoffs of up to 260 eV on a coarser mesh, and by a remainder that is fitted to higher cutoffs in small cells, changes it by +0.14 eV. The numerical error is about ±0.06 eV, mostly from the basis.", "Spin–orbit coupling narrows r²SCAN's gap by 0.81 eV."], "on_the_method": {"caveats": ["The numerical error is about ±0.06 eV, mostly from the basis."], "uncertainty_of_the_calculation": {"band gap": "0.06 eV"}}}, "run_times": {"this_calculation": ["G₀W₀@PBE quasiparticle energies with their ground state, 3 runs (10 atoms): from 4.9 min (4 k-points, 1,000 bands, 100 eV screening cutoff) to 8.7 min (6 k-points, 1,000 bands, 100 eV screening cutoff) on 4 vCPUs (AMD EPYC), summing to 22 min.", "G₀W₀@PBE quasiparticle energies with their ground state, 2 runs (10 atoms): 2.5 min (12 k-points, 1,000 bands, 100 eV screening cutoff) and 7.6 min (4 k-points, 2,049 bands, 165 eV screening cutoff) on 16 vCPUs.", "G₀W₀@PBE quasiparticle energies with their ground state (10 atoms, 4 k-points, 3,960 bands, 260 eV screening cutoff): 16 min on 60 vCPUs (AMD EPYC).", "r²SCAN+rVV10 single point with band energies (10 atoms, 24 k-points, bands at 4 k-points): 19 s on 4 vCPUs (AMD EPYC).", "r²SCAN single point, 2 runs (10 atoms): 16 s (24 k-points) and 33 s (96 k-points) on 4 vCPUs (AMD EPYC).", "r²SCAN single point with band energies, 2 runs (10 atoms, 24 k-points): 17 s (bands at 4 k-points) and 40 s (bands at 49 k-points) on 4 vCPUs (AMD EPYC).", "r²SCAN+SOC single point with band energies (10 atoms, 24 k-points, with a search for the band edges over many further k-points): 29 s on 16 vCPUs (AMD EPYC).", "Together these used 20 vCPU-hours."]}}